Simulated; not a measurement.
{"material": "amorphous Si₅₄H₃₄N₁₂ at 2.168 g/cm³", "nominal_atomic_percent": {"H": 34.0, "N": 12.0, "Si": 54.0}, "how_its_cells_were_made": "Learned potentials (NEPs) cooled 6 melts of about 130 atoms (starting temperature 2600 to 3000 K) at 6 to 23 K/ps, at the stated density. Of several coolings of each, the amorphous one of lowest energy was annealed by the learned potential PET-MAD. The amorphous ones were 5 from NEP89 and 1 from the NEP fitted to PBEsol. VASP, in r²SCAN+rVV10 without spin, then relaxed each glass's atoms at 0 K. Springs hindered gas molecules from forming while it was hot. The density is an input. So fast a quench leaves far more dangling bonds than a real film has, and the composition may really crystallise or unmix.", "cell": "Number 5 of 6. One cell's values scatter about the glass's.", "atoms_in_the_cell": {"H": 45, "N": 15, "Si": 71}, "structure": {"method": "A learned potential's quench, last relaxed in r²SCAN+rVV10 by our DFT code.", "cubic_cell_side_angstrom": 11.988, "positions_angstrom": {"H": [[6.77, 9.55, 7.21], [5.28, 6.94, 10.75], [9.52, 9.81, 4.17], [8.87, 5.69, 7.46], [5.21, 10.97, 7.14], [1.83, 10.68, 3.95], [11.98, 9.52, 2.83], [7.7, 9.16, 10.96], [5.54, 9.79, 10.72], [4.1, 8.28, 7.5], [6.11, 6.94, 4.14], [7.04, 5.29, 8.98], [0.08, 6.88, 4.58], [3.48, 11.45, 11.77], [10.97, 10.88, 11.2], [5.37, 8.93, 5.39], [3.17, 9.71, 5.69], [7.45, 5.13, 11.58], [6.64, 8.14, 0.34], [5.56, 4.97, 0.67], [10.54, 11.95, 0.87], [7.16, 9.35, 4.32], [3.79, 10.54, 9.4], [1.94, 8.21, 2.99], [7.13, 10.78, 9.26], [5.5, 7.14, 1.01], [0.18, 8.69, 9.33], [1.64, 4.56, 11.72], [1.34, 7.77, 6.49], [1.81, 6.84, 1.0], [2.67, 10.3, 1.67], [3.58, 9.07, 11.78], [6.52, 9.32, 1.97], [0.95, 11.74, 2.02], [8.93, 10.16, 9.1], [11.93, 6.16, 7.52], [10.36, 8.22, 8.14], [0.81, 5.41, 2.82], [11.37, 10.55, 9.27], [0.28, 11.72, 7.69], [5.54, 4.87, 5.6], [3.38, 5.24, 0.07], [9.67, 3.96, 11.88], [4.0, 8.32, 1.78], [0.26, 3.89, 1.34]], "N": [[8.74, 8.21, 6.04], [7.76, 5.12, 2.16], [10.26, 5.32, 3.45], [0.5, 8.89, 11.92], [11.68, 6.27, 11.56], [9.39, 5.8, 10.01], [10.11, 8.44, 10.57], [9.15, 6.89, 0.57], [8.8, 7.6, 3.19], [6.48, 7.29, 0.85], [6.26, 6.98, 6.74], [9.9, 9.53, 1.16], [7.94, 7.79, 8.74], [11.4, 7.44, 2.07], [7.97, 5.46, 4.97]], "Si": [[9.85, 2.31, 2.39], [8.28, 6.09, 8.76], [8.31, 3.77, 5.32], [3.4, 7.92, 3.08], [1.27, 8.85, 10.33], [7.38, 11.88, 0.41], [6.35, 11.02, 10.5], [9.62, 0.84, 10.36], [4.2, 4.64, 1.16], [10.83, 11.82, 8.71], [1.39, 6.49, 7.59], [7.64, 6.06, 0.73], [4.25, 1.77, 6.36], [3.9, 5.66, 3.21], [4.34, 2.86, 4.33], [4.22, 9.49, 4.65], [11.89, 2.45, 1.24], [3.48, 2.0, 10.83], [4.71, 6.91, 7.52], [3.75, 10.27, 0.65], [6.41, 2.68, 10.14], [7.39, 8.21, 7.16], [8.5, 2.61, 9.32], [6.39, 6.05, 5.29], [9.74, 4.15, 10.39], [9.77, 11.17, 6.81], [0.67, 1.38, 4.77], [0.85, 5.3, 10.7], [4.48, 3.89, 9.76], [7.11, 0.46, 4.42], [9.05, 2.52, 7.12], [4.49, 6.22, 9.73], [2.29, 0.53, 6.18], [2.27, 6.87, 9.71], [2.62, 4.44, 4.57], [0.37, 3.61, 5.3], [8.65, 5.89, 3.45], [8.64, 8.92, 9.84], [10.36, 3.72, 4.13], [0.36, 9.04, 6.08], [10.95, 11.82, 4.9], [7.85, 0.49, 6.64], [7.76, 3.37, 2.07], [6.64, 2.16, 0.41], [5.65, 0.36, 7.5], [0.46, 7.35, 0.71], [8.51, 8.76, 4.42], [4.37, 2.29, 0.96], [9.23, 0.28, 3.39], [1.61, 0.89, 10.06], [11.68, 1.76, 11.0], [9.4, 11.17, 1.41], [5.83, 10.6, 1.67], [3.14, 5.38, 6.6], [9.75, 7.93, 1.79], [10.15, 8.88, 6.84], [11.47, 2.9, 7.37], [3.36, 3.39, 7.8], [2.32, 10.7, 9.49], [0.44, 10.16, 4.07], [11.79, 3.62, 9.56], [1.46, 10.72, 7.32], [5.07, 11.45, 3.66], [1.53, 1.88, 7.94], [6.69, 2.69, 4.04], [10.88, 9.51, 11.69], [1.32, 1.1, 2.55], [3.66, 1.2, 2.85], [5.15, 0.8, 9.71], [11.67, 6.25, 3.28], [10.11, 6.81, 11.14]]}}, "density": {"method": "It's an input.", "g_per_cm3": 2.17}, "pressure": {"method": "The static pressure at that density, in r²SCAN+rVV10 by our DFT code.", "known_error": "It was within 1.5 GPa of VASP's in 19 films. It depends on the quench, and isn't a prediction of a deposited film's stress.", "gpa": 4.7}, "thermal_conductivity": {"method": "Calculated by the harmonic theory of Allen and Feldman, in r²SCAN+rVV10 without spin, by our plane-wave PAW DFT code. That relaxed the cell's atoms again at its volume, to 0.003 eV/Å, and found its force constants by perturbation theory, at 500 eV and the k-point (¼, ¼, ¼). They were interpolated to 4×4×4 wavevectors, with the long-ranged forces of the Born charges. A mode's diffusivity sums its couplings to the others by the heat flux, and we gave that sum's delta function a Gaussian's standard deviation of 1.2 meV, which is four spacings of the lower half of the modes. The modes have Bose–Einstein statistics, and the structure is frozen at every temperature. Anharmonicity, the long free paths of sound waves, any electrons' heat and a film's interfaces are left out.", "known_error": "It failed its check, and can read far too low. For 17 films of silicon nitride, silicon and carbon at room temperature, it gave a median 0.7 of the measured value, and 0.4 to 1.0 for eight in ten. It told them apart no better than one constant does. Hydrogenated silicon came out at a third of the measured value, and a bulk diamond-like carbon at under a tenth. Three carbon films read 0.8 to 1.5 at room temperature, and 0.4 to 0.9 at 100 K.", "cautions": ["Some of these results are doubtful; see the notes after them."], "at_300_k_w_per_m_k": 0.522, "along_x_y_and_z_at_300_k_w_per_m_k": [0.507, 0.491, 0.568], "by_temperature_w_per_m_k": {"100 K": 0.309, "150 K": 0.4, "200 K": 0.457, "250 K": 0.495, "300 K": 0.522, "400 K": 0.555, "500 K": 0.574, "600 K": 0.586}, "notes_on_the_results": {"cautions": ["In this cell, halving or doubling the Gaussian changes the value at 100 K by 10%."]}}, "dielectric_response": {"method": "Perturbation theory in r²SCAN+rVV10 by our DFT code, on a shifted 2×2×2 mesh, with the ions' part from the harmonic modes at Γ. One soft mode can dominate that part in a cell.", "known_error": "These weren't checked against measurements, and defect levels in a quenched cell's gap can inflate them. In 16 cells the electronic constant was a median 7% above that of a method in VASP, and the static one 11%.", "electronic_dielectric_constant": 9.77, "static_dielectric_constant": 12.4, "mean_born_charges_e": {"H": -0.56, "N": -2.85, "Si": 0.96}}, "run_times": ["r²SCAN+rVV10 relaxation, perturbation theory with a field and Allen–Feldman sums in our DFT code (131 atoms): 1,938 s on 16 vCPUs (AMD EPYC)."]}